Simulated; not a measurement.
{"material": "amorphous Si₄₀Al₃₈Hf₂₂ oxide", "family": "amorphous high-κ oxides", "design": {"base": "Al", "second": "Si", "second_percent": 40, "third": "Hf", "third_percent": 22, "fourth": null, "fourth_percent": 0, "nitrogen": 0}, "nominal_atomic_percent": {"Al": 13.52, "Hf": 7.83, "O": 64.41, "Si": 14.23}, "method": "One cell of this glass, which learned potentials quenched from the melt and DFT then relaxed. One cell's values scatter about the glass's. Springs kept the hot anions from pairing. So fast a quench leaves more disorder than a real glass has, and the composition may really crystallise or unmix. VASP then calculated the cells in r²SCAN+rVV10 at one k-point, without spin. A cell counts as relaxed if no force is over 0.15 eV/Å. A learned potential proposes how the ions follow a strain or a field, and directions in which it slides are pinned. That can leave one cell's modulus a fifth too high. The moduli are Voigt's averages, an upper bound. Neighbours are counted within 1.32 times the cation's usual distance to its three nearest anions, and their means are over the cations. The mean bond length averages each kind of bond's median. The formation energy is from the elements' crystals and molecules, whose runs had their own cutoff and k-meshes, with no correction. The electrons' responses are plain r²SCAN's. The spectrum is of independent electrons on a finer mesh, with the empty bands raised by HSE06's shift. Tauc's line is fitted where α is 30,000 to 200,000 per cm, and no gap is given where it ends well below the cells' lowest transitions. The index is at 633 nm, from ε∞ in a finite field, with that spectrum's dispersion.", "check_against_measurements": {"summary": "Against measurements on dense films and bulk glasses of oxides and oxynitrides, this method's mean error, and its root-mean-square error in a change, were: density 1% low and 5% (45 cases); Young's modulus 18% low and 21% (29 cases); index 1% high and 3% (34 cases); dielectric constant κ 3% low and 37% (76 cases); Tauc gap 13% low and 23% (31 cases, and 1 with no value). Over amorphous materials of all sorts, they were 1% high and 2% for 50 bond lengths, and 1% high and 13% for 53 coordination numbers. No formation energy or thermal conductivity was compared.", "properties": {"density": {"bar": "met", "least_change_taken_as_resolved": "12%"}, "Young's modulus": {"bar": "missed, with an error in a change of 21% (23% among films), against a bar of 11% and 64% for predicting no change", "least_change_taken_as_resolved": "26%"}, "refractive index": {"bar": "missed, with an error in a change of 4.1% among films, against a bar of 3.5% and 19% for predicting no change", "least_change_taken_as_resolved": "7%"}, "dielectric constant κ": {"bar": "missed, with an error in a change of 37% (45% among films), against a bar of 15% and 90% for predicting no change", "least_change_taken_as_resolved": "57%"}, "Tauc gap": {"bar": "missed, with an error in a change of 23%, against a bar of 9% and 39% for predicting no change", "least_change_taken_as_resolved": "26%"}, "mean bond length": {"bar": "missed, with an error in a change of 2.7% among films, against a bar of 2% and 22% for predicting no change", "least_change_taken_as_resolved": "4%"}, "mean coordination number": {"bar": "missed, with an error in a change of 13% (15% among films), against a bar of 10% and 69% for predicting no change", "least_change_taken_as_resolved": "17%"}}}, "atoms_in_the_cell": {"Al": 14, "Hf": 8, "O": 67, "Si": 15}, "density_g_per_cm3": 4.209, "youngs_modulus_gpa": 102.849, "mean_coordination": 4.73, "mean_bond_length_angstrom": 1.84, "formation_energy_ev_per_atom": -3.18, "bulk_modulus_gpa": 70.563, "shear_modulus_gpa": 40.908, "failures": [], "structure_from_the_learned_potential": {"cubic_cell_side_angstrom": 10.963, "positions_angstrom": {"Al": [[10.639, 8.852, 4.727], [8.751, 2.459, 3.579], [8.737, 4.49, 7.498], [4.621, 3.444, 3.462], [6.407, 1.989, 5.147], [10.141, 7.106, 1.55], [2.886, 10.911, 4.613], [3.038, 4.842, 0.996], [0.136, 3.524, 5.474], [0.507, 0.543, 0.033], [2.234, 8.044, 5.469], [8.016, 5.159, 10.797], [1.705, 7.285, 10.389], [0.26, 3.898, 2.214]], "Hf": [[6.99, 7.457, 7.909], [4.801, 5.215, 9.63], [4.286, 1.757, 10.183], [1.296, 1.445, 8.015], [4.577, 0.057, 7.45], [6.595, 5.21, 5.057], [1.158, 9.255, 8.123], [3.538, 2.959, 6.327]], "O": [[9.433, 7.661, 4.829], [5.207, 10.057, 2.393], [3.291, 0.733, 2.892], [0.007, 5.841, 2.443], [7.38, 6.492, 3.882], [9.558, 3.46, 2.241], [7.449, 8.917, 6.702], [1.159, 4.194, 0.625], [0.772, 4.284, 3.992], [3.241, 3.657, 10.322], [2.505, 10.495, 7.516], [9.519, 6.396, 0.044], [6.751, 5.774, 9.677], [10.159, 2.122, 4.675], [7.844, 3.036, 7.961], [2.876, 6.061, 10.54], [5.179, 3.606, 5.195], [7.268, 9.113, 4.121], [4.989, 6.747, 8.298], [2.867, 7.393, 6.966], [0.975, 10.39, 1.228], [5.959, 0.98, 9.028], [0.344, 7.351, 9.183], [5.422, 10.143, 5.931], [3.019, 2.979, 4.248], [8.705, 7.78, 8.854], [2.597, 8.597, 9.569], [3.523, 3.199, 1.961], [5.551, 4.879, 3.133], [3.351, 1.909, 8.149], [7.42, 0.548, 5.267], [5.055, 6.349, 5.73], [9.396, 5.24, 8.934], [5.508, 3.33, 9.259], [3.102, 9.245, 4.657], [2.973, 8.728, 1.839], [5.302, 7.375, 2.238], [1.027, 2.283, 2.353], [0.503, 10.795, 9.293], [8.914, 8.029, 2.296], [3.705, 1.006, 5.746], [7.335, 5.736, 1.335], [7.488, 5.73, 6.884], [3.77, 10.834, 9.837], [4.849, 5.219, 0.743], [1.302, 0.599, 4.528], [4.854, 8.681, 0.089], [0.677, 8.662, 3.273], [1.572, 6.63, 4.762], [5.111, 1.298, 0.928], [9.9, 10.41, 4.684], [0.76, 3.091, 9.066], [5.117, 9.221, 8.46], [3.723, 4.782, 7.476], [1.497, 2.879, 6.444], [10.906, 0.713, 6.79], [5.52, 1.757, 3.484], [8.114, 1.577, 2.175], [1.966, 1.618, 10.722], [5.71, 1.979, 6.866], [0.718, 8.775, 6.205], [10.092, 1.564, 0.298], [7.58, 3.273, 4.628], [8.201, 3.421, 0.01], [9.918, 4.365, 6.304], [0.747, 7.834, 0.841], [2.567, 5.631, 2.5]], "Si": [[6.458, 2.372, 8.297], [10.793, 0.657, 5.162], [4.137, 9.273, 9.742], [5.87, 5.886, 1.881], [8.922, 2.405, 1.025], [1.313, 5.778, 3.487], [8.248, 7.859, 3.763], [2.496, 2.232, 2.877], [6.973, 9.944, 5.484], [9.784, 6.726, 9.406], [1.633, 3.196, 10.39], [1.377, 9.016, 1.89], [4.585, 8.706, 1.706], [4.065, 6.326, 6.996], [4.934, 0.678, 2.379]]}}, "structure_relaxed_by_dft": {"cubic_cell_side_angstrom": 10.918, "positions_angstrom": {"Al": [[10.576, 8.818, 4.685], [8.68, 2.458, 3.563], [8.662, 4.545, 7.437], [4.583, 3.432, 3.458], [6.365, 2.006, 5.144], [10.111, 7.075, 1.549], [2.886, 10.87, 4.612], [3.042, 4.799, 0.997], [0.108, 3.522, 5.46], [0.509, 0.5, 0.025], [2.226, 8.014, 5.41], [7.996, 5.134, 10.72], [1.72, 7.257, 10.352], [0.244, 3.877, 2.2]], "Hf": [[6.91, 7.534, 7.94], [4.766, 5.205, 9.593], [4.27, 1.75, 10.129], [1.283, 1.383, 7.971], [4.575, 0.075, 7.428], [6.519, 5.221, 5.053], [1.211, 9.144, 8.051], [3.487, 2.972, 6.315]], "O": [[9.389, 7.613, 4.811], [5.212, 10.013, 2.414], [3.284, 0.722, 2.894], [0.015, 5.819, 2.454], [7.315, 6.478, 3.846], [9.496, 3.435, 2.211], [7.464, 8.922, 6.681], [1.139, 4.167, 0.619], [0.756, 4.24, 3.971], [3.221, 3.633, 10.28], [2.518, 10.436, 7.451], [9.5, 6.368, 0.051], [6.707, 5.797, 9.65], [10.091, 2.128, 4.66], [7.818, 3.065, 7.892], [2.879, 6.029, 10.51], [5.132, 3.605, 5.197], [7.242, 9.09, 4.099], [4.929, 6.724, 8.259], [2.805, 7.451, 6.986], [0.977, 10.346, 1.266], [5.967, 0.98, 8.998], [0.364, 7.315, 9.14], [5.405, 10.105, 5.901], [2.987, 2.97, 4.244], [8.658, 7.799, 8.856], [2.652, 8.537, 9.53], [3.498, 3.173, 1.958], [5.526, 4.85, 3.131], [3.332, 1.895, 8.122], [7.401, 0.579, 5.244], [4.925, 6.337, 5.675], [9.314, 5.25, 8.899], [5.479, 3.328, 9.212], [3.115, 9.205, 4.609], [2.986, 8.677, 1.808], [5.303, 7.329, 2.246], [1.0, 2.258, 2.327], [0.544, 10.68, 9.255], [8.892, 8.016, 2.282], [3.698, 1.018, 5.735], [7.342, 5.674, 1.331], [7.391, 5.764, 6.864], [3.805, 10.771, 9.713], [4.849, 5.179, 0.745], [1.305, 0.618, 4.504], [4.9, 8.659, 0.106], [0.719, 8.554, 3.288], [1.67, 6.509, 4.805], [5.08, 1.274, 0.921], [9.858, 10.377, 4.577], [0.735, 3.029, 9.027], [5.224, 9.148, 8.442], [3.63, 4.789, 7.457], [1.453, 2.85, 6.421], [10.833, 0.664, 6.749], [5.494, 1.764, 3.487], [8.044, 1.562, 2.162], [1.973, 1.579, 10.677], [5.68, 1.978, 6.851], [0.713, 8.743, 6.132], [10.039, 1.513, 0.285], [7.533, 3.297, 4.621], [8.159, 3.386, 10.886], [9.867, 4.419, 6.263], [0.751, 7.805, 0.836], [2.574, 5.593, 2.493]], "Si": [[6.452, 2.378, 8.27], [10.735, 0.659, 5.117], [4.187, 9.209, 9.697], [5.877, 5.843, 1.881], [8.866, 2.37, 0.998], [1.33, 5.732, 3.493], [8.205, 7.827, 3.739], [2.46, 2.205, 2.879], [6.961, 9.925, 5.459], [9.739, 6.731, 9.375], [1.614, 3.16, 10.346], [1.394, 8.962, 1.898], [4.602, 8.664, 1.719], [3.979, 6.333, 6.976], [4.927, 0.676, 2.384]]}}, "run_times": ["melt and quench on the learned potential PET-MAD-S 1.6 (with VASP's single points, to correct its pressure), 6 runs (101 to 104 atoms): 3,355 to 7,280 s each on 4 vCPUs (AMD EPYC, Intel Xeon).", "r²SCAN+rVV10 relaxation in VASP, 6 runs (101 to 104 atoms): 365 to 781 s each on 16 vCPUs (AMD EPYC, Intel Xeon).", "r²SCAN response to a field in VASP, 4 runs (101 to 104 atoms): 1,263 to 2,077 s each on 16 vCPUs (AMD EPYC, Intel Xeon).", "r²SCAN+rVV10 force constants in VASP, 4 runs (101 to 104 atoms): 542 to 841 s each on 16 vCPUs (AMD EPYC).", "r²SCAN+rVV10 elastic constants in VASP, 6 runs (101 to 104 atoms): 840 to 1,162 s each on 16 vCPUs (AMD EPYC).", "HSE06 levels in VASP, 4 runs (101 to 104 atoms): 128 to 267 s each on 16 vCPUs (AMD EPYC).", "r²SCAN optical spectrum in VASP, 4 runs (101 to 104 atoms): 474 to 806 s each on 16 vCPUs (AMD EPYC).", "r²SCAN response to a field in VASP (again, by damped steps, as the Born charges had missed their sum rule) (104 atoms): 2,233 s on 16 vCPUs (AMD EPYC)."]}